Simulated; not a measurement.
{"formula": "BaCoZnP", "space_group": "P4/nmm", "property": "orbital make-up of the electronic states", "method": {"name": "r²SCAN+rVV10, with Löwdin's projections of the states", "program": "our DFT code", "known_error": "In our tests on 61 crystals, our DFT code and VASP agreed within 0.05 eV on a centre and 1 point on a share nine times in ten, but another choice of orbitals often changes a share by 10 to 60% of itself, and typically moves a centre by 0.1 eV, or by 0.3 for an early metal's d and 0.7 for a metal's p."}, "notes": ["Our DFT code projects the states on free atoms' orbitals, made orthogonal by Löwdin's method, and our own script averages over energy, so counts and shares are approximate.", "A shell's centre is the mean energy of the middle 80% of its filled states, over all its element's atoms, and its marks are the means around their 10% and 90% points. Its count includes its share of the bonds, so a formally empty shell has one too.", "In our tests against measurement (in arXiv:1505.05245 and arXiv:2007.11150), r²SCAN put the d states of Zn and Cd 1.6 to 3.2 eV too high.", "Energies are from the Fermi level, and states are counted down to −12 eV, or −17 for Ba 5p, Zn 3d and P 3p. A shell may have gaps between its marks, so its centre is a mean and needn't be a level. Weight in a distant band can pull a mark far out, and the centre too.", "Densities of states are of both spins, and are converged to about 5%, except beside narrow peaks and in dips. Those at the Fermi level are averaged over about 0.1 eV, so beside a steep edge they take in its tail.", "The rest of the states lies in shells that aren't named, such as most elements' outer s, or in no orbital, as between the atoms. Most metals' empty p shells aren't projected on, so their neighbours' counts and shares take in part of that weight.", "The empty d shell of Ba is projected on for the shares, and not for the counts.", "The d shell of Ba is wide enough to take in part of the neighbours' states, so its weight at the Fermi level can be too high.", "These states are calculated without spin–orbit coupling, which would split Ba 5p.", "The remaining notes are on the crystal's structure and ground state.", "r²SCAN puts the magnetic metals Cr, Fe and Co too low in energy beside many of their compounds, so one that has been made can seem unstable, most of all where that element is among its competing phases.", "r²SCAN+rVV10 can give a metal moments that are too large, or that the real one lacks, and can choose the wrong order."], "caution": "The crystal's structure or ground state is in some doubt; see the notes after the results.", "values": {"filled_shells": {"Ba 5p": {"electrons_per_atom": 6.0, "centre_eV": -14.04, "lower_mark_eV": -14.7, "upper_mark_eV": -13.0}, "Co 3d": {"electrons_per_atom": 8.0, "centre_eV": -2.28, "lower_mark_eV": -4.6, "upper_mark_eV": -0.8}, "Zn 3d": {"electrons_per_atom": 10.0, "centre_eV": -7.29, "lower_mark_eV": -7.7, "upper_mark_eV": -7.0}, "P 3p": {"electrons_per_atom": 4.1, "centre_eV": -4.26, "lower_mark_eV": -6.3, "upper_mark_eV": -1.7}}, "states_at_the_fermi_level_per_eV_per_atom": 0.48, "mean_states_per_eV_per_atom_in_ranges_from_the_fermi_level": {"−1.5 to 0 eV": 0.7, "−0.3 to 0 eV": 0.49, "0 to 0.3 eV": 0.54, "0 to 1.5 eV": 0.61}, "shares_at_the_fermi_level_percent": {"Co 3d": 30, "Ba 5d": 29, "P 3p": 13, "the rest": 27}, "states_at_the_fermi_level_per_eV_per_atom_of_its_element": {"Ba 5d": 0.56, "Co 3d": 0.58, "Zn 3d": 0.006, "P 3p": 0.25}}, "structure": {"origin_choice": 2, "cell": {"a": 3.781, "c": 11.997}, "sites": [["Ba", "2c", 0.25, 0.25, 0.2416], ["Co", "2a", 0.75, 0.25, 0], ["Zn", "2b", 0.75, 0.25, 0.5], ["P", "2c", 0.25, 0.25, 0.9061]], "relaxed_in": "r²SCAN+rVV10", "starting_structure": "a calculated one from the Alexandria database"}, "ground_state": {"method": "r²SCAN+rVV10", "program": "our DFT code", "energy_above_hull_meV_per_atom": 142, "magnetic_order": "ferromagnetic", "kind_of_order_is_decided_in_this_method": false}, "notes_on_the_results": {"notes": ["Within 1.5 eV of the Fermi level the density of states, per eV and atom and averaged over about 0.1 eV, is highest (1.26) at the lower end of that range. Within 1.5 eV of the Fermi level it is lowest (0.48) at the Fermi level.", "The remaining notes are on the crystal's structure and ground state.", "The magnetic order is undecided, since the lowest states are too close to rank with confidence."]}, "run_times": {"this_property": ["Our DFT code, r²SCAN+rVV10 single point with density of states, 2 runs (8 atoms, 243 k-points, 1,734-point k-mesh for the density of states, spin-polarised): 22 to 29 s each on 16 vCPUs (AMD EPYC).", "Of these, the runs added for the analysis of the shells (methods run: r²SCAN+rVV10) used 5.9 vCPU-minutes.", "Of these, the runs added for the analysis of the Fermi level (methods run: r²SCAN+rVV10) used 7.7 vCPU-minutes.", "A calculation may also rest on runs that weren't added for it."]}}